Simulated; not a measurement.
{"formula": "Fe2CoGa", "space_group": "R3m", "property": "relaxed structure and ground state", "method": {"name": "r²SCAN0", "program": "dft", "in_general": "The crystal is relaxed with density functional theory in a plane-wave PAW code, using r²SCAN0, a hybrid of r²SCAN with a quarter of exact exchange, with spin. DFT starts from a learned potential's guess (PET-MAD or PET-OMat) where that lies near the starting structure, and from the starting structure too where the guess goes far. A few collinear magnetic orders are tried wherever a moment survives, and the relaxation keeps the starting symmetry unless such an order lowers it. All this is at 0 K, for perfectly ordered crystals, without zero-point energy, spin–orbit coupling, a Hubbard U or long-range dispersion forces. Here r²SCAN relaxes each crystal first and searches its magnetic orders. r²SCAN0 then relaxes it again on a coarser k-mesh, and its energy is corrected to the usual mesh by the change that r²SCAN shows between the two. In HSE06, where we tested it, that leaves an error of about 2 meV per atom in an insulator, and up to 20 in a metal. Where both functionals give a crystal no moments and a gap of over 0.15 eV, and r²SCAN shows that the coarser mesh displaces its structure, that is corrected in the same way.", "caveats": ["In a magnetic alloy or element, r²SCAN0 has several states of the d orbitals, and one of lower symmetry may lie below this one. In our tests in HSE06 one did in four of eight such metals, by 0.04 to 0.21 eV per atom. Opposed spins can themselves lower the symmetry and reach such a state, so the difference between the two orders may be off by as much.", "The hcp Co that was compared keeps the crystal's symmetry. In our tests in HSE06, a state of its d orbitals with lower symmetry lay up to 0.11 eV per atom below that, though still above fcc Co."]}, "notes": ["In a magnetic alloy or element, r²SCAN0 has several states of the d orbitals, and one of lower symmetry may lie below this one. In our tests in HSE06 one did in four of eight such metals, by 0.04 to 0.21 eV per atom. Opposed spins can themselves lower the symmetry and reach such a state, so the difference between the two orders may be off by as much.", "r²SCAN0 began from r²SCAN's result, and ran on a coarser k-mesh. Its energy is corrected to the usual mesh by the change that r²SCAN shows between the two, which in a metal leaves it uncertain by 5 to 20 meV per atom.", "The hcp Co that was compared keeps the crystal's symmetry. In our tests in HSE06, a state of its d orbitals with lower symmetry lay up to 0.11 eV per atom below that, though still above fcc Co."], "values": {"volume_Å3_per_atom": 13.01, "density_g_per_cm3": 7.67, "formation_energy_eV_per_atom": -0.132, "band_gap_eV": 0.0, "magnetic_order": "antiferromagnetic", "net_spin_moment_μB_per_formula_unit": 0.0, "largest_atomic_spin_moment_μB": 3.37}, "structure": {"cell": {"a": 4.112, "c": 10.66}, "sites": [["Fe", "3a", 0, 0, 0], ["Fe", "3a", 0, 0, 0.2479], ["Co", "3a", 0, 0, 0.4988], ["Ga", "3a", 0, 0, 0.749]], "relaxed_in": "r²SCAN0", "starting_structure": "a calculated one from the Materials Project", "before_relaxation": {"space_group": "F-43m", "cell": {"a": 5.711}, "sites": [["Fe", "4a", 0, 0, 0], ["Fe", "4c", 0.25, 0.25, 0.25], ["Co", "4b", 0.5, 0.5, 0.5], ["Ga", "4d", 0.75, 0.75, 0.75]]}}, "notes_on_the_results": {"notes": ["Relaxed Fe₂CoGa: space group R3m, 4 atoms in the primitive cell, 13.01 Å³ per atom, 7.67 g/cm³", "The crystal began in space group F-43m with 4 atoms in the primitive cell, and lost some of that symmetry.", "Neighbours: Fe1 has 4 Ga (3 at 2.53 and 1 at 2.68 Å), 4 Fe (3 at 2.54 and 1 at 2.64 Å) and 6 Co (3 at 2.96 and 3 at 2.97 Å). Fe2 has 4 Co (3 at 2.53 and 1 at 2.67 Å), 4 Fe (3 at 2.54 and 1 at 2.64 Å) and 6 Ga (3 at 2.96 and 3 at 2.97 Å). Co has 10 Fe at 2.53 to 2.97 Å and 4 Ga (3 at 2.53 and 1 at 2.67 Å). Ga has 10 Fe at 2.53 to 2.97 Å and 4 Co (3 at 2.53 and 1 at 2.67 Å).", "Formation energy: −0.132 eV per atom, from ferromagnetic bcc Fe (space group Im-3m), hcp Co (space group P6_3/mmc, antiferromagnetic in the lowest state that our search found in r²SCAN0, unlike the real metal) and α-Ga (space group Cmce).", "Magnetism: undecided, since r²SCAN0 can't rank its best parallel and opposed orders. The results here are for the one that is antiferromagnetic, with no net moment. Spins are parallel out to 2.54 Å, and opposed in all of the Fe1–Fe2 pairs at 2.64 Å and in all of the Co–Fe2 pairs at 2.67 Å. The moments within atomic spheres, whose radii are about 0.4 of each atom's shortest bond and so grow with it, are Fe1 ±3.08, Fe2 ±3.35, Co ±1.96 μB. r²SCAN searched the magnetic orders from 12 collinear starts, and its best with opposed spins was then relaxed in r²SCAN0, as were parallel spins. In r²SCAN0 it lies 18.1 meV per Fe or Co atom below them, give or take 27 on these k-meshes, which is too little to rank them. The order that can't be ranked against this one has a net moment. In r²SCAN itself, the best order with opposed spins lies 104 meV per Fe or Co atom above parallel spins.", "r²SCAN had relaxed the crystal to 11.75 Å³ per atom.", "Band gap (r²SCAN0): none, so it is a metal."]}, "run_times": {"this_calculation": ["The learned potential PET-OMat, first guess at the structure, which DFT may not use (4 atoms): 11 s on 4 vCPUs (AMD EPYC).", "r²SCAN single point, 12 runs: from 4 s (4 atoms, 6×6×6 k-mesh, spin-polarised) to 27 s (8 atoms, 432 k-points, spin-polarised, light settings) on 4 vCPUs, summing to 3.0 min.", "r²SCAN single point, 2 runs (16 atoms, spin-polarised): 14 s (216 k-points, light settings) and 22 s (432 k-points) on 16 vCPUs (AMD EPYC).", "r²SCAN relaxation (4 atoms, 9×9×9 k-mesh, spin-polarised, 6 steps): 12 s on 4 vCPUs (Intel Xeon 6975P-C).", "r²SCAN relaxation, 5 runs (spin-polarised): from 9 s (8 atoms, 500 k-points, 5 steps) to 50 s (16 atoms, 210 k-points, 7 steps) on 16 vCPUs, summing to 1.7 min.", "r²SCAN single point, 6 runs (spin-polarised, light settings): from 23 s to 2.5 min (both of those: 8 atoms, 432 k-points) on 4 vCPUs (Intel Xeon), summing to 7.6 min.", "r²SCAN0 single point, 6 runs (spin-polarised): from 2.1 min (4 atoms, 8×8×8 k-mesh) to 13 min (8 atoms, 256 k-points) on 16 vCPUs (AMD EPYC), summing to 34 min.", "r²SCAN0 relaxation, 2 runs (spin-polarised): 4.3 min (4 atoms, 8×8×8 k-mesh, 6 steps) and 28 min (8 atoms, 256 k-points, 9 steps) on 16 vCPUs (AMD EPYC).", "Together these used 19 vCPU-hours."]}}